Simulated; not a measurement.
{"formula": "Y2ScN3", "space_group": "P-3m1", "property": "point defect", "of": {"defect": "Y on Sc's site"}, "method": {"name": "DD-RSH-CAM supercell at one k-point, with the atoms held where r²SCAN left them after a search in PBEsol, and corrected for its size", "program": "VASP 6.6.1, with our DFT code for the band gap and the permittivities, and pydefect 0.10.1 for the correction", "known_error": "This sort of defect wasn't checked systematically, but donors' levels deeper than 0.1 eV were 0.4 eV from measured ones on average, and anion vacancies' 0.2 eV."}, "notes": ["Charges from +2 to −2 were calculated, in a supercell of 54 atoms whose images lie 10.1 Å apart. There, at one mean-value k-point, away from Γ, VASP relaxed 14 defect structures with PBEsol, and then, with r²SCAN, the best at each charge that the defect held. A relaxation stops, often at its first step in the second functional, once it is predicted to gain under 4 meV more in the first or 8 meV in the second, and that gain is counted. One that runs out of steps may have up to 50 meV left. The size correction (after Kumagai and Oba) uses a static permittivity of 67 to 70 by axis.", "An electron that might trap itself beside it wasn't sought. Only the nearest neighbours are listed, so longer bonds may be left out."], "caution": "The crystal's structure or ground state is in some doubt; see the notes after the results.", "structure": {"cell": {"a": 3.373, "c": 8.256}, "sites": [["Y", "2d", "1/3", "2/3", 0.3266], ["Sc", "1a", 0, 0, 0], ["N", "1b", 0, 0, 0.5], ["N", "2d", "1/3", "2/3", 0.8458]], "relaxed_in": "r²SCAN", "starting_structure": "a calculated one from the Open Quantum Materials Database"}, "values": {"host_band_gap_eV": 0.99, "stable_charges": [0], "transition_levels": []}, "ground_state": {"method": "r²SCAN", "program": "our DFT code", "energy_above_hull_meV_per_atom": 51, "magnetic_order": "none"}, "notes_on_the_results": {"notes": ["VASP then ran DD-RSH-CAM on one of the defect's structures and on the perfect cell, with the atoms held. Those are the states that were stable in r²SCAN or might become so, and the hybrid hasn't tested any other charge. The valence-band top is the perfect cell's highest level, moved by r²SCAN's step from its k-point to the true top, and the gap of 1.0 eV is DD-RSH-CAM's by our DFT code. DD-RSH-CAM's share of exact exchange falls from 100% at short range to 10% at long range, which is the inverse of the crystal's electronic permittivity, and is half way between at 0.3 Å.", "The defect is neutral at every Fermi level, with no level found in the gap. No positive state was found to be stable in the gap. No negative state was found to be stable in the gap.", "Counting from the valence-band top, the study from r²SCAN's energies, in HSE06's gap of 1.0 eV, has no level in the gap.", "At a charge of 0, it has 6 N at 2.39 Å, where Sc had 6 N at 2.33 Å.", "The remaining notes are on the crystal's structure and ground state.", "In r²SCAN, a gap as narrow as this crystal's is often half the real one, or less."]}, "run_times": {"this_property": ["Our DFT code, r²SCAN DFPT permittivity and Born charges with their ground state (6 atoms, 243 k-points, 1,125-point k-mesh for the density and further k-points of its own for the field's response): 1.8 min on 4 vCPUs (AMD EPYC).", "Our DFT code, RPA@r²SCAN dielectric matrix at one q-point with its ground state (6 atoms, 9 k-points, 730 empty bands, 150 eV screening cutoff): 7 s on 4 vCPUs (AMD EPYC).", "Our DFT code, DD-RSH-CAM single point (6 atoms, 243 k-points): 25 s on 16 vCPUs (AMD EPYC).", "Our DFT code, DD-RSH-CAM's screened stand-in single point with band energies (6 atoms, 243 k-points, bands at 1 k-point): 35 s on 16 vCPUs (AMD EPYC).", "Our DFT code, r²SCAN single point (6 atoms, 144 k-points): 4 s on 4 vCPUs (Intel Xeon 6975P-C).", "Our DFT code, HSE06 single point with band energies (6 atoms, 243 k-points, bands at 1 k-point): 21 s on 16 vCPUs (AMD EPYC).", "Our DFT code, r²SCAN single point with band energies (6 atoms, 243 k-points, bands at 4 k-points): 7 s on 4 vCPUs (Intel Xeon Platinum 8488C).", "Our DFT code, r²SCAN DFPT Γ-point phonons, permittivity and Born charges with their ground state (6 atoms, 243 k-points, 1,125-point k-mesh for the density and further k-points of its own for the field's response): 87 s on 4 vCPUs (AMD EPYC 9R45).", "pydefect, finite-size charge corrections, 11 runs: 1 to 3 s each on 4 vCPUs (AMD EPYC), summing to 18 s.", "Its runs, timed or not, include those on the perfect crystal, and the semilocal search for the defect's structures."]}}